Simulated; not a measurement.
{"formula": "Ga7Sn", "space_group": "I4/mmm", "property": "orbital make-up of the electronic states", "method": {"name": "r²SCAN, with Löwdin's projections of the states", "program": "our DFT code", "known_error": "In our tests on 61 crystals, our DFT code and VASP agreed within 0.05 eV on a centre and 1 point on a share nine times in ten, but another choice of orbitals often changes a share by 10 to 60% of itself, and typically moves a centre by 0.1 eV, or by 0.3 for an early metal's d and 0.7 for a metal's p."}, "notes": ["Our DFT code projects the states on free atoms' orbitals, made orthogonal by Löwdin's method, and our own script averages over energy, so counts and shares are approximate.", "A shell's centre is the mean energy of the middle 80% of its filled states, over all its element's atoms, and its marks are the means around their 10% and 90% points. Its count includes its share of the bonds, so a formally empty shell has one too.", "Energies are from the Fermi level, and states are counted down to −17 eV. A shell may have gaps between its marks, so its centre is a mean and needn't be a level. Weight in a distant band can pull a mark far out, and the centre too.", "Densities of states are of both spins, and are converged to about 5%, except beside narrow peaks and in dips. Those at the Fermi level are averaged over about 0.1 eV, so beside a steep edge they take in its tail.", "The rest of the states lies in shells that aren't named, such as most elements' outer s, or in no orbital, as between the atoms.", "These states are calculated without spin–orbit coupling, which would split Sn 5p.", "The remaining notes are on the crystal's structure and ground state.", "r²SCAN puts grey tin, the reference for Sn, about 0.1 eV per atom too far below white tin, the metal (against the real difference in Mehl et al., arXiv:2010.07168). So a metal's formation energy can be about 0.1 eV too high for each Sn atom, as our fit to measured intermetallics also finds, with a wide scatter. That changes its energy above the hull only where elemental Sn is a competing phase."], "structure": {"cell": {"a": 4.082, "c": 18.536}, "sites": [["Ga", "2a", 0, 0, 0], ["Ga", "4e", 0, 0, 0.2485], ["Ga", "8g", 0, 0.5, 0.1332], ["Sn", "2b", 0, 0, 0.5]], "relaxed_in": "r²SCAN", "starting_structure": "a calculated one from the Alexandria database"}, "values": {"filled_shells": {"Ga 4s": {"electrons_per_atom": 1.3, "centre_eV": -5.14, "lower_mark_eV": -9.8, "upper_mark_eV": -1.1}, "Ga 4p": {"electrons_per_atom": 1.8, "centre_eV": -4.38, "lower_mark_eV": -9.5, "upper_mark_eV": -0.7}, "Sn 5s": {"electrons_per_atom": 1.4, "centre_eV": -6.59, "lower_mark_eV": -10.5, "upper_mark_eV": -1.7}, "Sn 5p": {"electrons_per_atom": 2.2, "centre_eV": -3.85, "lower_mark_eV": -8.5, "upper_mark_eV": -0.7}}, "states_at_the_fermi_level_per_eV_per_atom": 0.37, "mean_states_per_eV_per_atom_in_ranges_from_the_fermi_level": {"−1.5 to 0 eV": 0.38, "−0.3 to 0 eV": 0.36, "0 to 0.3 eV": 0.4, "0 to 1.5 eV": 0.41}, "shares_at_the_fermi_level_percent": {"Ga 4p": 58, "Ga 4s": 27, "Sn 5p": 10, "Sn 5s": 3, "the rest": 3}, "states_at_the_fermi_level_per_eV_per_atom_of_its_element": {"Ga 4s": 0.11, "Ga 4p": 0.25, "Sn 5s": 0.088, "Sn 5p": 0.31}}, "ground_state": {"method": "r²SCAN", "program": "our DFT code", "energy_above_hull_meV_per_atom": 170, "magnetic_order": "none"}, "notes_on_the_results": {"notes": ["Within 1.5 eV of the Fermi level the density of states, per eV and atom and averaged over about 0.1 eV, is highest (0.43) at +0.45 eV. Within 1.5 eV of the Fermi level it is lowest (0.33) at −0.45 eV."]}, "run_times": {"this_property": ["Our DFT code, r²SCAN single point with density of states (8 atoms, 9×9×9 k-mesh, 17×17×17 k-mesh for the density of states): 13 s on 16 vCPUs (AMD EPYC)."]}}